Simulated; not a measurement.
{"formula": "SnP2S6", "space_group": "R3", "property": "relaxed structure and ground state", "method": {"name": "PBE", "program": "dft", "in_general": "The crystal is relaxed with density functional theory in a plane-wave PAW code, using PBE, a GGA functional, with spin. DFT starts from a learned potential's guess (PET-MAD or PET-OMat) where that lies near the starting structure, and from the starting structure too where the guess goes far. A few collinear magnetic orders are tried wherever a moment survives, and the relaxation keeps the starting symmetry unless such an order lowers it. All this is at 0 K, for perfectly ordered crystals, without zero-point energy, spin–orbit coupling, a Hubbard U or long-range dispersion forces."}, "values": {"volume_Å3_per_atom": 27.3, "density_g_per_cm3": 2.52, "formation_energy_eV_per_atom": -0.281, "band_gap_eV": 1.21, "least_direct_gap_eV": 1.43, "magnetic_order": "none"}, "structure": {"cell": {"a": 6.143, "c": 22.555}, "sites": [["Sn", "3a", 0, 0, 0], ["P", "3a", 0, 0, 0.2836], ["P", "3a", 0, 0, 0.3829], ["S", "9b", 0.0234, 0.3381, 0.0747], ["S", "9b", 0.0236, 0.6859, 0.9251]], "relaxed_in": "PBE", "starting_structure": "a calculated one from the Materials Project", "before_relaxation": {"space_group": "R3", "cell": {"a": 6.059, "c": 20.255}, "sites": [["Sn", "3a", 0, 0, 0], ["P", "3a", 0, 0, 0.2782], ["P", "3a", 0, 0, 0.3877], ["S", "9b", 0.0183, 0.3397, 0.0816], ["S", "9b", 0.0191, 0.6808, 0.9179]]}}, "notes_on_the_results": {"notes": ["Relaxed SnP₂S₆: space group R3, 9 atoms in the primitive cell, 27.30 Å³ per atom, 2.52 g/cm³", "Neighbours: Sn has 6 S at 2.62 Å [SnS₆ octahedron, angles 83 to 101°]. P1 has 3 S at 2.04 Å and 1 P at 2.24 Å. P2 has 3 S at 2.04 Å and 1 P at 2.24 Å. S1 has 1 P at 2.04 Å and 1 Sn at 2.62 Å (P–S–Sn 105°). S2 has 1 P at 2.04 Å and 1 Sn at 2.62 Å (P–S–Sn 105°).", "The strongest bonds, judged by their lengths, form layers, and the shortest contact between those is S–S at 4.59 Å.", "Formation energy: −0.281 eV per atom, from grey Sn (space group Fd-3m), black P (space group Cmce; measured enthalpies usually start from red P or else from white P, which lies higher) and orthorhombic S₈ (space group Fddd).", "Magnetism: no moments survive from a start with parallel spins.", "Band gap (PBE): 1.21 eV, indirect, from a point near k = (0.33, 0.32, 0.41) to Γ. The least direct gap is 1.43 eV, at a point near k = (0.33, 0.32, 0.01). Here k is in the reciprocal axes of the conventional cell."]}, "run_times": {"this_calculation": ["PBE single point (9 atoms, 50 k-points, spin-polarised): 5 s on 4 vCPUs (AMD EPYC).", "PBE relaxation, 2 runs (9 atoms): 4 s (49 k-points, 2 steps) and 10 s (50 k-points, 11 steps) on 4 vCPUs (AMD EPYC).", "PBE relaxation (9 atoms, 196 k-points, 2 steps): 7 s on 16 vCPUs (AMD EPYC).", "PBE single point with band energies, 3 runs (9 atoms, 49 k-points): from 5 s (bands at 33 k-points) to 7 s (bands at 64 k-points) on 4 vCPUs (AMD EPYC), summing to 17 s.", "Together these used 4.3 vCPU-minutes."]}}